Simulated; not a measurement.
{"formula": "Ba2I3Br", "space_group": "C2/m", "property": "phonon spectrum", "method": {"name": "harmonic phonons by finite displacements in r²SCAN+rVV10", "program": "The DFT code for the forces and phonopy 4.13 for the interpolation, with our own scripts for the force constants and sums", "known_error": "In our tests of r²SCAN on insulators without moments, the highest optical frequency at Γ, without any longitudinal shift, was typically 1.3% from the measured one (91 crystals) and the entropy at 298 K 1.2% (62), with nine in ten within about 6 and 4%, but one soft polar mode was 30% too low."}, "notes": ["The force constants are from frozen waves at 6 distinct wavevectors, on a superlattice that is at least 10 Å across.", "The LO–TO splitting is from Born charges and ε∞ found by perturbation theory with r²SCAN.", "The optical frequencies at Γ are without the shift of the longitudinal modes.", "The sums over the modes are given whether or not the crystal survives to each temperature, and leave out anharmonicity and thermal expansion.", "An instability between the calculated wavevectors could be missed, as could a weak one to a uniform strain.", "The Debye temperature is that of a Debye spectrum with the same mean frequency, and can lie far from the usual one, which rests on the sound waves.", "The dispersion's lines are in the reciprocal axes of the conventional cell, and run from Γ up to the wave that doubles the primitive cell. A point with * is interpolated, which is least sure for the lowest branches, and can make a real mode imaginary. At ζ = 0 the longitudinal modes have their shift for that direction.", "Wavevectors q are in the reciprocal axes of the conventional cell.", "The values leave out spin–orbit coupling.", "The remaining notes are on the crystal's structure and ground state.", "The gap of a halide in r²SCAN+rVV10 is typically 25 to 35% too narrow, by our tests.", "With spin–orbit coupling a gap in r²SCAN+rVV10 is usually too narrow, so it needn't be nearer the real one than the gap without."], "structure": {"cell": {"a": 19.094, "b": 5.235, "c": 12.209, "beta": 113.02}, "sites": [["Ba", "4i", 0.1109, 0, 0.4151], ["Ba", "4i", 0.3598, 0, 0.166], ["I", "4i", 0.162, 0, 0.0283], ["I", "4i", 0.2885, 0, 0.3958], ["I", "4i", 0.4466, 0, 0.7836], ["Br", "4i", 0.0722, 0, 0.6578]], "relaxed_in": "r²SCAN+rVV10", "starting_structure": "a calculated one from the Alexandria database"}, "values": {"has_imaginary_modes": false, "highest_frequency_cm-1": 138, "optical_frequencies_at_gamma_cm-1": [29, 32, 33, 33, 36, 39, 50, 52, 65, 66, 66, 67, 71, 72, 76, 79, 80, 83, 85, 92, 93, 95, 95, 96, 96, 100, 102, 103, 107, 110, 114, 117, 124], "highest_longitudinal_frequency_at_gamma_cm-1": 138, "frequencies_at_zone_boundary_cm-1": {"q = (1, 0, 1/2)": [10, 19, 24, 27, 29, 31, 33, 35, 43, 47, 60, 61, 64, 64, 66, 69, 71, 74, 79, 79, 80, 87, 88, 92, 95, 95, 97, 97, 102, 103, 105, 107, 119, 121, 125, 134], "q = (0, 0, 1/2)": [12, 15, 17, 20, 28, 30, 32, 39, 44, 48, 50, 63, 65, 66, 67, 71, 72, 76, 79, 80, 80, 88, 93, 95, 95, 96, 98, 98, 102, 103, 105, 109, 110, 114, 126, 133], "q = (1, 0, 0)": [16, 20, 22, 27, 28, 33, 36, 39, 40, 46, 58, 59, 60, 61, 67, 69, 72, 75, 78, 79, 80, 84, 86, 93, 95, 95, 101, 102, 103, 104, 110, 111, 114, 117, 123, 134], "q = (1/2, 1/2, 1/2)": [29, 30, 31, 34, 36, 41, 44, 47, 51, 53, 59, 59, 61, 64, 64, 67, 69, 70, 78, 80, 82, 85, 88, 89, 93, 95, 99, 99, 103, 106, 106, 109, 110, 115, 117, 119], "q = (1/2, 1/2, 0)": [29, 31, 32, 34, 36, 40, 43, 47, 53, 54, 58, 59, 61, 64, 65, 68, 69, 70, 77, 78, 83, 84, 88, 90, 93, 95, 97, 102, 104, 106, 107, 108, 110, 113, 117, 120]}, "dispersion_cm-1": {"(ζ, 0, 0)": {"ζ = 0": [0, 0, 0, 29, 32, 33, 33, 36, 39, 50, 52, 65, 66, 66, 68, 71, 72, 76, 79, 81, 83, 85, 92, 93, 95, 95, 96, 100, 102, 103, 106, 107, 110, 117, 124, 138], "ζ = 1/2*": [12, 12, 21, 27, 28, 30, 36, 38, 40, 48, 52, 63, 63, 68, 68, 70, 72, 73, 79, 80, 81, 83, 89, 94, 95, 95, 96, 102, 103, 103, 108, 109, 115, 117, 121, 136], "ζ = 1": [16, 20, 22, 27, 28, 33, 36, 39, 40, 46, 58, 59, 60, 61, 67, 69, 72, 75, 78, 79, 80, 84, 86, 93, 95, 95, 101, 102, 103, 104, 110, 111, 114, 117, 123, 134]}, "(0, ζ, 0)": {"ζ = 0": [0, 0, 0, 29, 32, 33, 33, 36, 39, 50, 52, 65, 66, 66, 67, 71, 72, 76, 79, 81, 83, 85, 92, 93, 95, 96, 96, 100, 100, 102, 107, 110, 114, 117, 124, 134], "ζ = 1/2*": [30, 30, 31, 35, 37, 38, 42, 51, 52, 53, 57, 61, 61, 64, 65, 68, 68, 71, 77, 78, 84, 84, 89, 89, 92, 95, 97, 103, 104, 105, 106, 109, 110, 114, 117, 120], "ζ = 1": [16, 20, 22, 27, 28, 33, 36, 39, 40, 46, 58, 59, 60, 61, 67, 69, 72, 75, 78, 79, 80, 84, 86, 93, 95, 95, 101, 102, 103, 104, 110, 111, 114, 117, 123, 134]}, "(0, 0, ζ)": {"ζ = 0": [0, 0, 0, 29, 32, 33, 33, 36, 39, 50, 52, 65, 66, 66, 67, 71, 72, 76, 79, 81, 84, 85, 92, 93, 95, 95, 96, 97, 102, 103, 107, 110, 113, 114, 124, 134], "ζ = 1/4*": [6, 8, 16, 24, 26, 32, 34, 37, 45, 49, 50, 65, 65, 66, 68, 70, 72, 76, 79, 80, 82, 87, 93, 95, 95, 95, 96, 98, 102, 103, 106, 110, 111, 114, 125, 133], "ζ = 1/2": [12, 15, 17, 20, 28, 30, 32, 39, 44, 48, 50, 63, 65, 66, 67, 71, 72, 76, 79, 80, 80, 88, 93, 95, 95, 96, 98, 98, 102, 103, 105, 109, 110, 114, 126, 133]}}, "density_of_states": {"bin_width_cm-1": 10, "percent_of_modes": [0, 2, 6, 9, 7, 6, 15, 9, 10, 12, 12, 7, 3, 1]}, "mean_frequency_cm-1": 74, "mean_frequency_by_element_cm-1": {"Ba": 79, "I": 65, "Br": 92}, "debye_temperature_of_the_mean_frequency_K": 142, "widest_gap_cm-1": 0, "zero_point_energy_meV_per_atom": 13.8, "vibrational_free_energy_meV_per_atom": {"50 K": 11, "100 K": 0, "200 K": -37, "298 K": -87, "600 K": -284, "1000 K": -606}, "vibrational_entropy_J_per_K_mol_atoms": {"50 K": 13.3, "100 K": 27.3, "200 K": 43.6, "298 K": 53.4, "600 K": 70.7, "1000 K": 83.4}, "isochoric_heat_capacity_J_per_K_mol_atoms": {"50 K": 17.1, "100 K": 22.4, "200 K": 24.3, "298 K": 24.6, "600 K": 24.9, "1000 K": 24.9}, "isochoric_specific_heat_at_298_K_J_per_g_K": 0.201, "mean_on_site_force_constant_N_per_m": {"Ba": 59, "I": 36, "Br": 43}, "rms_displacement_along_one_axis_at_298_K_Å": {"Ba": 0.16, "I": 0.17, "Br": 0.157}, "rms_displacement_along_one_axis_at_0_K_Å": {"Ba": 0.046, "I": 0.05, "Br": 0.053}, "rms_displacement_by_axis_at_298_K_Å": {"Ba": {"a": 0.16, "b": 0.146, "c": 0.178}, "I": {"a": 0.169, "b": 0.167, "c": 0.171}, "Br": {"a": 0.151, "b": 0.157, "c": 0.164}}}, "ground_state": {"method": "r²SCAN+rVV10", "program": "dft", "energy_above_hull_meV_per_atom": 78, "magnetic_order": "none"}, "notes_on_the_results": {"notes": ["The zone's boundary is listed only where a wave doubles the cell. The softest mode there has 49% of its kinetic energy on I, 39% on Ba and 12% on Br.", "The spectrum has no gap wider than 6 cm⁻¹."]}, "run_times": {"this_property": ["r²SCAN+rVV10 single point, 25 runs (12 atoms, 24 k-points): 34 to 45 s each on 4 vCPUs (Intel Xeon), summing to 18 min.", "r²SCAN+rVV10 single point, 72 runs (24 atoms, 12 k-points): 19 to 50 s each on 16 vCPUs (Intel Xeon), summing to 38 min.", "r²SCAN DFPT permittivity and Born charges with their ground state (12 atoms, 20 k-points, further k-points of its own for the field's response): 23 s on 16 vCPUs (Intel Xeon).", "phonopy, phonon spectrum and thermal properties from given force constants (12 atoms): 3 s on 4 vCPUs (AMD EPYC).", "phonopy, phonon density of states from given force constants (12 atoms): 2 s on 4 vCPUs (AMD EPYC).", "phonopy, phonon dispersion from given force constants (12 atoms): 2 s on 4 vCPUs (AMD EPYC).", "Together these used 11 vCPU-hours."]}}